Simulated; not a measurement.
{"formula": "KHf2(PO4)3", "space_group": "R-3c", "property": "lattice thermal conductivity", "of": {"temperature_K": 300}, "method": {"name": "the phonons' Boltzmann equation with three-phonon, four-phonon and isotope scattering, and wave-like tunnelling between branches, on forces from r²SCAN", "program": "The DFT code, and phono3py 4.13, with our own scripts for the force constants, the four-phonon rates and the isotopes' scattering", "known_error": "In our test of r²SCAN near 300 K on 7 crystals with such strongly damped phonons, it was typically a factor of 1.4 from the measured value, and mostly too low. Our first tests had four-phonon rates from the quartic constants alone. With this record's method, on r²SCAN's or r²SCAN+rVV10's forces from the DFT code, 68 crystals' conductivities near 300 K lay a median of 12% above their measured values, and missed them by a factor of 1.3 on average. Most of those have no molecular ion."}, "notes": ["The crystal is taken as perfectly ordered, and any mixing of its elements on one kind of site, as in a solid solution, would usually lower the conductivity, and greatly if their masses differ widely.", "The conductivity is a mean over directions, for the perfect lattice as it is at 0 K, whether or not that survives to this temperature.", "The force constants were fitted to the forces in 40 randomly displaced supercells, with Born charges found by perturbation theory with r²SCAN.", "The strongest bonds set the cubic forces' share, which says little of a loosely held atom.", "The carriers' medians are weighted by the heat that each mode carries, and that of the free path needn't be the product of the other two. These medians follow whichever modes still carry the heat, so more scattering can raise them.", "Branches are counted from the lowest at each wavevector.", "The phonons' mesh has 225 wavevectors, and a listed mode's share of the heat is that of all its equivalent wavevectors together. The modes nearest Γ also stand for the longer waves that the mesh misses, so their shares, and those of the lowest frequencies, depend on the mesh. The four-phonon rates are sampled at random, so the lifetime and share of a mode that is scattered mostly that way can be far off.", "Tunnelling between branches is in the conductivity, and is left out of the shares of the heat and of the medians.", "An element's sites are numbered in the order in which the structure lists them.", "Wavevectors q are in the reciprocal axes of the conventional cell.", "The values leave out spin–orbit coupling.", "The remaining notes are on the crystal's structure and ground state.", "The gap in r²SCAN is typically 20 to 30% too narrow, by our tests."], "caution": "Some of these results are doubtful; see the notes after them.", "structure": {"cell": {"a": 8.73, "c": 23.877}, "sites": [["K", "6b", 0, 0, 0], ["Hf", "12c", 0, 0, 0.1494], ["P", "18e", 0.287, 0, 0.25], ["O", "36f", 0.0258, 0.1982, 0.9041], ["O", "36f", 0.0431, 0.2103, 0.1987]], "relaxed_in": "r²SCAN", "starting_structure": "a calculated one from the Materials Cloud three-dimensional crystals database, as copied in the data set Massive Atomic Diversity"}, "values": {"conductivity_W_per_m_K": null, "conductivity_by_axis_W_per_m_K": {"a": null, "b": null, "c": 1.2}, "isotopically_pure_conductivity_W_per_m_K": null, "conductivity_in_100_nm_grains_W_per_m_K": 1.2, "conductivity_by_axis_within_one_100_nm_grain_W_per_m_K": {"a": null, "b": null, "c": 1.2}, "frequency_below_which_heat_is_carried_in_100_nm_grains_cm-1": {"50%": 69, "90%": 206}, "percent_of_heat_by_the_lowest_three_branches_in_100_nm_grains": 37, "lattice_thermal_diffusivity_mm2_per_s": null, "isochoric_heat_capacity_MJ_per_m3_K": 1.9, "heat_carriers": null, "frequency_below_which_heat_is_carried_cm-1": {"50%": 60, "90%": 197}, "percent_of_heat_by_frequency_cm-1": {"0 to 50": 43, "50 to 100": 27, "100 to 150": 14, "150 to 200": 7, "200 to 250": 3, "250 to 300": 0, "300 to 350": 2, "over 350": 4}, "percent_of_heat_by_branch": {"1": 26, "2": 16, "3": 3, "4": 2, "5": 5, "6": 4, "7 to 108": 43}, "modes_that_carry_the_most_heat": [{"branch": 1, "at": "q = (1/5, 0, 0)", "equivalent_wavevectors": 6, "frequency_cm-1": 28, "speed_km_per_s": 3.2, "lifetime_ps": 21, "percent_of_heat": 11.6}, {"branch": 1, "at": "q = (1/5, 0, 1/3)", "equivalent_wavevectors": 6, "frequency_cm-1": 35, "speed_km_per_s": 4.0, "lifetime_ps": 8.7, "percent_of_heat": 6.0}, {"branch": 2, "at": "q = (0, 1/5, 1/3)", "equivalent_wavevectors": 6, "frequency_cm-1": 31, "speed_km_per_s": 3.4, "lifetime_ps": 10, "percent_of_heat": 5.0}, {"branch": 2, "at": "q = (1/5, 0, 0)", "equivalent_wavevectors": 6, "frequency_cm-1": 35, "speed_km_per_s": 3.7, "lifetime_ps": 5.6, "percent_of_heat": 4.1}, {"branch": 2, "at": "q = (1/5, 0, 1/3)", "equivalent_wavevectors": 6, "frequency_cm-1": 36, "speed_km_per_s": 3.0, "lifetime_ps": 7.6, "percent_of_heat": 3.0}, {"branch": 1, "at": "q = (0, 1/5, 1/3)", "equivalent_wavevectors": 6, "frequency_cm-1": 29, "speed_km_per_s": 2.6, "lifetime_ps": 9.7, "percent_of_heat": 2.9}, {"branch": 1, "at": "q = (0, 0, 1/3)", "equivalent_wavevectors": 2, "frequency_cm-1": 19, "speed_km_per_s": 3.9, "lifetime_ps": 13, "percent_of_heat": 1.6}, {"branch": 2, "at": "q = (0, 0, 1/3)", "equivalent_wavevectors": 2, "frequency_cm-1": 19, "speed_km_per_s": 3.9, "lifetime_ps": 13, "percent_of_heat": 1.6}], "heat_capacity_weighted_anharmonic_linewidth_percent_of_frequency": 4.1, "cubic_forces_at_classical_thermal_displacements_percent_of_harmonic": 13, "four_phonon_percent_of_heat_carrying_phonons_scattering": null, "tunnelling_percent_of_conductivity": null}, "ground_state": {"method": "r²SCAN", "program": "dft", "energy_above_hull_meV_per_atom": 0, "magnetic_order": "none"}, "notes_on_the_results": {"notes": ["The isotopes' scattering is by Tamura's formula, with each atom's density of modes from our own sum over 9,259 wavevectors, in place of phono3py's widths.", "The four-phonon rates are our own sum of the golden rule. Beside the quartic constants, their amplitude has the cubic ones in second order, which cancel much of the quartic term where stiff bonds swing.", "Resonances, which the three-phonon rates already count, are subtracted from the four-phonon ones, and a rate that then falls below zero is set to zero.", "The values along a and b aren't settled, since in the relaxation-time approximation they change by 32% between a coarser mesh of phonons and this one.", "The bulk crystal's mean conductivity isn't settled, since in the relaxation-time approximation it changes by 20% between a coarser mesh of phonons and this one. That goes for the figures that rest on it too, and the value in grains and the shares of the heat are only rough.", "The conductivity along c may not be converged, since the mesh of phonons has no more wavevectors along c than the coarser one that checks it.", "The conductivity would be 17% higher without four-phonon scattering, and unchanged in the relaxation-time approximation.", "Our own correction for the longest sound waves, which phono3py's mesh samples poorly, gives 9% of the conductivity.", "The grains' walls are taken to scatter every phonon. The conductivity in grains includes 0.53 W/(m K) of tunnelling, which was calculated again with the walls' scattering added to the modes' widths. The values by axis within one grain include tunnelling.", "Tunnelling isn't calculated again for the mean values without four-phonon scattering and with one isotope of each element, but is held at 0.53 W/(m K).", "By the fitted force constants, the lowest optical mode at Γ is 49 cm⁻¹, moving the atoms mostly perpendicular to c, with 94% of its kinetic energy on O (68% on O1 and 26% on O2); and the lowest mode of the waves that double the cell, at q = (0, 1/2, 1), is 34 cm⁻¹, moving the atoms mostly perpendicular to c, with 58% of its kinetic energy on K and 33% on O (23% on O2). Under 40 cm⁻¹ the fit can be off by tens of cm⁻¹, and can hide a weak instability. A mode can be low because its atoms are heavy, so these shares needn't show which atom is held most loosely.", "At 300 K its phonons are strongly damped. Heat then also shifts their frequencies, which is left out, and can change the value by a third or more.", "A separate calculation of its harmonic spectrum, by frozen waves, found no imaginary mode at its own wavevectors."]}, "run_times": {"this_property": ["Drawing of randomly displaced supercells: 3 s on 4 vCPUs (AMD EPYC).", "r²SCAN single point, 44 runs: from 10 s (108 atoms, 2 k-points) to 68 s (180 atoms, 4 k-points) on 16 vCPUs, summing to 18 min.", "r²SCAN DFPT permittivity and Born charges with their ground state (36 atoms, 25 k-points, further k-points of its own for the field's response): 24 s on 16 vCPUs (AMD EPYC).", "phono3py and our own script, phonon Boltzmann transport with three-phonon scattering and randomly sampled four-phonon processes, after a fit of force constants to given forces (36 atoms, 225 three-phonon q-points): 15 min on 16 vCPUs (Intel Xeon).", "Together these used 9.0 vCPU-hours."]}}